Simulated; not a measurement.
{"material": "amorphous SiO₂/largely crystalline HfO₂ with an oxide layer of 75% Rb and 25% Mg", "family": "dipole layers between amorphous silica and largely crystalline hafnia", "design": {"dopant": "Rb", "codopant": "Mg", "share": 25}, "added_cations_1e14_per_cm2": {"Mg": 1.81, "Rb": 5.44}, "method": "Learned potentials made this structure. NEP89 quenched the two films, and PET-MAD relaxed them, and then, with every mass set to 25 u, melted the middle of the stack at 5000 K, held it at 3200 K for 4.5 ps, cooled it to 1400 K in 9 ps and then to 100 K, and relaxed it. r²SCAN at 500 eV (PAW, Γ point, dipole correction) then relaxed it for up to 12 steps, towards 0.12 eV/Å. Atoms tagged 0 stayed where the potentials put them, and those tagged 2 moved as one body. The undoped stacks' and crystalline oxides' values were calculated beforehand in the DFT code, with the same PAW files. A threshold shift is the vacuum step of a blank, which is the same stack with a layer of HfO₂, less this stack's.", "check_against_measurements": "This method missed its check: for six elements, differences between mean shifts were 0.32 V off, where 0.25 was allowed and predicting no change gives 0.44. That supports a large change's direction, and not its size. The other quantities are unchecked. No measured shift was compared for Rb.", "limits": "There is no silicon channel, gate metal or fixed charge, and the layer was put at the interface by hand. The potentials have no explicit long-range electrostatics. PET-MAD's energies favour large dipoles more than r²SCAN's do, so it probably exaggerates differences between layers. The slab's free faces can set its gap. The melt's height is fixed by an assumed volume for each oxide, which the added thickness mostly repeats.", "note": "This is one small glass. Its step scatters from glass to glass by 0.6 to 1.2 V, depending on the layer, so only the mean of many is a prediction. A state's shares are as the DFT code divides it among the atoms, and another division would give other shares.", "zero_of_the_shifts": "The blank only adds HfO₂ to HfO₂, which should shift nothing, yet its vacuum step lies 0.26 ± 0.05 V from that of the stack with no layer, for an unknown cause. So the zero of these shifts is unsure by about that much, and those from the blank were mostly more negative than the measured ones.", "threshold_shift_of_all_cells_V": {"mean": -1.719, "standard_error": 0.12, "cells": 122, "mean_from_the_stack_with_no_layer": -1.463}, "r2SCAN": {"vacuum_step_hafnia_less_silica_eV": -0.414, "slab_gap_eV": 3.745, "highest_filled_state_shares": {"O": 0.93, "Si": 0.0, "Hf": 0.04, "Rb": 0.01, "Mg": 0.01}, "lowest_empty_state_shares": {"O": 0.52, "Si": 0.07, "Hf": 0.1, "Rb": 0.19, "Mg": 0.12}, "threshold_shift_V": -0.353, "largest_force_left_eV_per_angstrom": 0.067, "dopants": {"Mg": {"effective_coordination_number": 3.68, "oxygen_bond_angstrom": 1.977, "share_of_its_oxygens_on_Si": 0.25, "share_of_its_oxygens_on_Hf": 0.88}, "Rb": {"effective_coordination_number": 4.93, "oxygen_bond_angstrom": 2.892, "share_of_its_oxygens_on_Si": 0.68, "share_of_its_oxygens_on_Hf": 0.36}}, "Si_O_Si_bridges": 44, "oxygens_on_one_Si": 8, "O_O_bonds": 0}, "structure_from_the_learned_potentials": {"cell_angstrom": [10.5, 10.5, 29.0], "elements": "O Si Si O O Si Si O O Si O O O O O O Si Si O O O O O Si O O O O O Si O O Si Si Si O O O O O Si O Si O O Si O Si O O O O O O Si Si Si O Si O Si O O O O O Si Si Si O O O O O Hf O O O O O Hf O Hf O Hf O O O O Hf O O O O O Hf O Hf Hf O Hf O O Hf Hf O O O O Hf O O Hf O O Hf Hf O Hf Hf O Hf Hf O O O Hf O O O O Hf O Hf O O Hf Hf O O O O O O O Rb Rb O Rb Rb Rb Rb O O Mg O Mg", "tags": "1000100101101101111100110000111110100111001011001001100111001011001001112222122121212212112222211222212112121122122112121111112121122112221111111111111111111", "positions_angstrom": [[1.993, 5.583, 10.418], [0.858, 0.258, 6.522], [0.683, 7.931, 6.174], [0.767, 7.976, 7.804], [9.235, 2.64, 13.262], [5.648, 7.048, 6.429], [1.409, 3.101, 6.587], [5.186, 5.272, 12.355], [6.904, 7.275, 5.376], [2.611, 0.096, 16.723], [0.117, 9.255, 12.406], [8.52, 2.298, 8.05], [2.991, 3.766, 12.06], [6.388, 0.062, 11.947], [2.857, 6.079, 7.894], [4.274, 0.249, 10.865], [4.492, 3.756, 12.654], [5.611, 1.205, 11.077], [9.729, 7.03, 11.044], [2.312, 9.334, 9.838], [10.346, 3.455, 6.329], [1.143, 9.414, 5.64], [2.174, 1.616, 10.325], [9.704, 8.652, 11.292], [4.306, 6.373, 5.773], [8.108, 4.556, 6.828], [7.948, 8.412, 7.461], [8.141, 2.042, 5.576], [8.113, 8.867, 11.561], [7.682, 2.594, 9.409], [8.585, 4.828, 11.746], [4.45, 6.328, 10.03], [5.496, 6.447, 11.258], [8.178, 8.204, 5.84], [6.598, 9.13, 11.144], [1.36, 10.481, 8.045], [1.685, 6.778, 5.646], [3.698, 1.218, 8.559], [6.425, 9.265, 9.513], [4.551, 3.287, 14.166], [8.206, 0.493, 6.13], [6.148, 6.028, 7.577], [9.396, 3.404, 11.898], [6.993, 0.261, 7.225], [1.682, 5.809, 13.107], [3.056, 0.305, 9.8], [1.627, 2.932, 8.174], [8.802, 3.104, 6.653], [10.108, 9.283, 9.809], [5.395, 8.51, 7.158], [6.852, 3.969, 9.079], [8.768, 2.592, 10.598], [6.999, 6.475, 10.722], [9.749, 0.4, 6.644], [2.838, 5.842, 6.3], [2.843, 2.535, 9.108], [8.552, 6.008, 10.644], [5.318, 2.595, 11.815], [6.639, 9.308, 7.893], [1.596, 1.596, 5.954], [1.71, 4.827, 11.893], [2.412, 4.269, 6.014], [5.486, 8.046, 11.78], [6.507, 1.526, 9.771], [9.667, 7.594, 5.651], [8.064, 9.692, 5.135], [3.222, 5.473, 9.38], [0.899, 9.18, 8.895], [7.376, 5.182, 8.145], [8.627, 5.785, 9.023], [0.467, 3.797, 11.602], [3.696, 3.892, 9.303], [4.647, 6.594, 22.053], [4.317, 8.343, 23.864], [3.168, 10.094, 23.438], [7.125, 4.844, 23.818], [8.605, 4.75, 20.114], [9.57, 8.347, 23.861], [7.168, 10.097, 21.859], [6.032, 1.392, 20.241], [0.504, 1.344, 22.332], [3.765, 1.28, 16.519], [5.761, 4.843, 22.34], [6.073, 8.347, 20.173], [3.171, 3.094, 23.436], [1.873, 4.849, 23.814], [8.868, 8.152, 16.416], [7.174, 6.588, 21.857], [3.617, 3.186, 18.165], [7.509, 10.073, 19.726], [4.644, 3.094, 22.045], [4.643, 10.097, 22.054], [9.895, 6.598, 22.049], [1.872, 1.344, 23.804], [9.569, 4.849, 23.865], [2.165, 10.034, 19.727], [0.738, 6.515, 18.168], [8.424, 6.594, 23.441], [5.759, 1.346, 22.343], [9.567, 1.34, 23.86], [8.422, 3.095, 23.447], [5.49, 8.249, 16.491], [1.919, 3.098, 21.852], [2.262, 3.156, 19.719], [4.767, 4.935, 18.397], [7.174, 3.095, 21.86], [3.317, 1.292, 19.847], [9.895, 3.098, 22.056], [0.856, 3.183, 18.266], [10.075, 1.446, 18.604], [9.888, 10.094, 22.043], [7.128, 8.344, 23.81], [10.035, 4.776, 18.672], [1.919, 10.091, 21.851], [1.923, 6.594, 21.852], [7.401, 3.051, 19.734], [7.435, 6.462, 19.811], [4.313, 1.349, 23.864], [4.893, 8.314, 18.383], [3.171, 6.593, 23.439], [3.256, 4.921, 19.939], [4.838, 1.402, 18.518], [2.182, 6.687, 19.69], [4.891, 4.86, 16.463], [0.782, 4.872, 20.239], [3.589, 6.688, 18.193], [0.51, 4.848, 22.337], [3.321, 8.406, 20.027], [1.876, 8.346, 23.809], [8.56, 1.358, 20.013], [9.175, 10.164, 18.257], [8.422, 10.093, 23.44], [7.125, 1.348, 23.819], [9.773, 8.077, 18.139], [6.173, 6.562, 18.279], [4.315, 4.84, 23.859], [0.508, 8.348, 22.333], [5.757, 8.345, 22.34], [8.52, 8.221, 19.723], [6.084, 10.231, 18.306], [6.05, 4.786, 20.162], [0.776, 1.291, 20.201], [3.426, 9.788, 17.951], [0.761, 8.498, 19.92], [8.687, 6.242, 18.081], [9.681, 10.09, 14.75], [7.43, 3.906, 14.931], [2.252, 9.885, 15.368], [2.549, 8.222, 12.428], [2.908, 6.682, 15.507], [5.23, 10.136, 14.617], [1.39, 1.407, 12.945], [8.872, 3.083, 18.138], [6.114, 2.947, 18.169], [7.155, 7.308, 16.702], [1.288, 0.378, 17.732], [4.078, 3.198, 16.024]]}, "structure_after_r2SCAN": {"cell_angstrom": [10.5, 10.5, 29.0], "elements": "O Si Si O O Si Si O O Si O O O O O O Si Si O O O O O Si O O O O O Si O O Si Si Si O O O O O Si O Si O O Si O Si O O O O O O Si Si Si O Si O Si O O O O O Si Si Si O O O O O Hf O O O O O Hf O Hf O Hf O O O O Hf O O O O O Hf O Hf Hf O Hf O O Hf Hf O O O O Hf O O Hf O O Hf Hf O Hf Hf O Hf Hf O O O Hf O O O O Hf O Hf O O Hf Hf O O O O O O O Rb Rb O Rb Rb Rb Rb O O Mg O Mg", "tags": "1000100101101101111100110000111110100111001011001001100111001011001001112222122121212212112222211222212112121122122112121111112121122112221111111111111111111", "positions_angstrom": [[1.976, 5.585, 10.415], [0.858, 0.258, 6.522], [0.683, 7.931, 6.174], [0.767, 7.976, 7.804], [9.101, 2.763, 13.277], [5.648, 7.048, 6.429], [1.409, 3.101, 6.587], [5.234, 5.299, 12.228], [6.904, 7.275, 5.376], [2.387, 0.801, 16.553], [0.121, 9.279, 12.394], [8.52, 2.298, 8.05], [2.986, 3.833, 12.103], [6.405, 0.096, 11.934], [2.857, 6.079, 7.894], [4.293, 0.235, 10.835], [4.519, 3.838, 12.625], [5.601, 1.222, 11.059], [9.732, 7.064, 10.996], [2.312, 9.34, 9.829], [10.346, 3.455, 6.329], [1.143, 9.414, 5.64], [2.19, 1.628, 10.335], [9.718, 8.675, 11.276], [4.306, 6.373, 5.773], [8.108, 4.556, 6.828], [7.948, 8.412, 7.461], [8.141, 2.042, 5.576], [8.123, 8.9, 11.556], [7.69, 2.605, 9.412], [8.547, 4.895, 11.69], [4.422, 6.39, 9.983], [5.511, 6.499, 11.172], [8.178, 8.204, 5.84], [6.606, 9.157, 11.133], [1.36, 10.481, 8.045], [1.685, 6.778, 5.646], [3.694, 1.229, 8.552], [6.436, 9.295, 9.506], [4.689, 3.505, 14.159], [8.206, 0.493, 6.13], [6.148, 6.028, 7.577], [9.347, 3.481, 11.902], [6.993, 0.261, 7.225], [1.611, 5.873, 13.098], [3.054, 0.313, 9.794], [1.627, 2.932, 8.174], [8.802, 3.104, 6.653], [10.099, 9.315, 9.791], [5.395, 8.51, 7.158], [6.852, 3.969, 9.079], [8.767, 2.621, 10.606], [7.0, 6.542, 10.594], [9.749, 0.4, 6.644], [2.838, 5.842, 6.3], [2.845, 2.545, 9.111], [8.553, 6.056, 10.581], [5.254, 2.583, 11.821], [6.639, 9.308, 7.893], [1.596, 1.596, 5.954], [1.684, 4.862, 11.911], [2.412, 4.269, 6.014], [5.506, 8.069, 11.744], [6.51, 1.544, 9.769], [9.667, 7.594, 5.651], [8.064, 9.692, 5.135], [3.207, 5.486, 9.381], [0.899, 9.18, 8.895], [7.376, 5.182, 8.145], [8.656, 5.782, 8.977], [0.434, 3.833, 11.633], [3.691, 3.906, 9.312], [4.464, 7.426, 21.818], [4.134, 9.175, 23.629], [2.986, 10.926, 23.203], [6.943, 5.676, 23.582], [8.421, 5.591, 19.872], [9.387, 9.178, 23.626], [6.986, 10.929, 21.623], [5.848, 2.254, 20.004], [0.322, 2.176, 22.096], [3.5, 2.014, 16.379], [5.579, 5.675, 22.104], [5.891, 9.143, 19.91], [2.989, 3.925, 23.2], [1.691, 5.681, 23.579], [8.784, 8.995, 16.172], [6.992, 7.42, 21.621], [3.434, 3.968, 17.971], [7.328, 10.91, 19.49], [4.462, 3.926, 21.81], [4.46, 10.928, 21.818], [9.713, 7.429, 21.813], [1.69, 2.176, 23.569], [9.386, 5.681, 23.629], [1.996, 10.827, 19.527], [0.569, 7.347, 17.942], [8.242, 7.426, 23.206], [5.577, 2.178, 22.107], [9.384, 2.172, 23.624], [8.24, 3.927, 23.211], [5.456, 9.102, 16.267], [1.736, 3.93, 21.616], [2.055, 3.962, 19.488], [4.528, 5.774, 18.118], [6.992, 3.926, 21.624], [3.126, 2.084, 19.628], [9.712, 3.93, 21.82], [0.67, 4.011, 18.016], [9.878, 2.27, 18.376], [9.706, 10.926, 21.808], [6.945, 9.176, 23.574], [9.851, 5.614, 18.442], [1.736, 10.923, 21.616], [1.741, 7.425, 21.616], [7.205, 3.904, 19.485], [7.232, 7.288, 19.567], [4.131, 2.18, 23.628], [4.755, 9.125, 18.106], [2.988, 7.425, 23.204], [3.065, 5.744, 19.668], [4.652, 2.236, 18.323], [2.014, 7.524, 19.476], [4.447, 5.659, 16.179], [0.597, 5.691, 20.002], [3.404, 7.546, 17.959], [0.327, 5.68, 22.102], [3.137, 9.213, 19.872], [1.693, 9.178, 23.573], [8.368, 2.211, 19.773], [8.948, 10.996, 18.054], [8.24, 10.925, 23.205], [6.943, 2.18, 23.584], [9.617, 8.94, 17.922], [5.992, 7.321, 17.997], [4.133, 5.672, 23.623], [0.326, 9.179, 22.098], [5.575, 9.177, 22.104], [8.323, 9.046, 19.478], [5.877, 11.069, 18.087], [5.854, 5.604, 19.913], [0.587, 2.144, 19.963], [3.192, 10.476, 17.749], [0.568, 9.321, 19.698], [8.511, 7.093, 17.837], [8.784, 10.578, 14.04], [7.353, 4.23, 15.133], [2.112, 10.528, 15.212], [2.609, 8.235, 12.372], [2.172, 7.379, 15.515], [4.927, 10.977, 14.478], [1.248, 1.401, 12.972], [8.677, 3.927, 17.888], [5.933, 3.768, 17.878], [7.09, 8.097, 16.49], [1.072, 1.129, 17.534], [3.82, 3.902, 15.85]]}, "run_times": ["melt and quench of 2 cells with the learned potential PET-MAD, 64 runs (157 atoms): 2,213 to 6,063 s each on 4 vCPUs (AMD EPYC, Intel Xeon).", "r²SCAN relaxation, 122 runs (157 atoms): 121 to 1,077 s each on 16 vCPUs (AMD EPYC, Intel Xeon).", "HSE06 single point, 4 runs (157 atoms): 434 to 821 s each on 16 vCPUs (AMD EPYC, Intel Xeon)."]}